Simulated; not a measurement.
{"formula": "Mg(VO)4(PO4)4", "space_group": "P1", "property": "orbital make-up of the electronic states", "method": {"name": "r²SCAN+U (U = 1 eV on V), with Löwdin's projections of the states", "program": "our DFT code", "known_error": "In our tests on eleven compounds of Cr to Ni, VASP's U, which acts on other orbitals than our DFT code's, gave the d states 1 to 9 points more of the valence edge, in one made the lowest empty state another band's, and moved the d states' centre up by up to 0.4 eV and the anion's p down by up to 0.6 in the five where those were compared, while another choice of orbitals often changes a share by 10 to 60% of itself."}, "notes": ["Our DFT code projects the states on free atoms' orbitals, made orthogonal by Löwdin's method, and our own script averages over energy, so counts and shares are approximate.", "A shell's centre is the mean energy of the middle 80% of its filled states, over all its element's atoms, and its marks are the means around their 10% and 90% points. Its count includes its share of the bonds, so a formally empty shell has one too.", "What a shell has below the lowest energy that is counted, as in the 2s bands of N, O and F, is left out, so its count can be short.", "Energies are from the valence-band top, and states are counted down to −12 eV. A shell may have gaps between its marks, so its centre is a mean and needn't be a level. Weight in a distant band can pull a mark far out, and the centre too.", "The U lowers the filled states of the shell that it acts on and raises the empty ones, so these figures depend on its size.", "The shares of the highest filled and the lowest empty state are means over any states that are degenerate with them. Those within 0.3 eV can differ, since a flatter band nearby can outweigh that state.", "The rest of the states lies in shells that aren't named, such as most elements' outer s, or in no orbital, as between the atoms. Most metals' empty p shells aren't projected on, so their neighbours' counts and shares take in part of that weight.", "The remaining notes are on the crystal's structure and ground state.", "r²SCAN+U can choose the wrong magnetic order, or give one to a crystal that really has none.", "A U can give moments to a compound with one d electron that really has none, as it does the metal SrVO₃, and VO₂, whose ions really pair."], "caution": "The crystal's structure or ground state is in some doubt; see the notes after the results.", "values": {"filled_shells": {"V 3d": {"electrons_per_atom": 2.9, "centre_eV": -4.77, "lower_mark_eV": -7.8, "upper_mark_eV": -1.2}, "P 3p": {"electrons_per_atom": 1.0, "centre_eV": -6.85, "lower_mark_eV": -8.0, "upper_mark_eV": -3.9}, "O 2p": {"electrons_per_atom": 4.9, "centre_eV": -4.54, "lower_mark_eV": -7.9, "upper_mark_eV": -2.3}}, "shares_within_0.3_eV_of_the_valence_band_top_percent": {"V 3d": 71, "O 2p": 26, "P 3p": 1, "the rest": 2}, "shares_within_0.3_eV_of_the_conduction_band_bottom_percent": {"V 3d": 78, "O 2p": 18, "P 3p": 2, "the rest": 3}, "shares_of_the_highest_filled_state_percent": {"V 3d": 68, "O 2p": 29, "the rest": 2}, "shares_of_the_lowest_empty_state_percent": {"V 3d": 80, "O 2p": 14, "P 3p": 3, "the rest": 3}, "other_spins_edge_below_the_valence_band_top_eV": 1.61, "other_spins_edge_above_the_conduction_band_bottom_eV": 0.01, "top_and_bottom_have_opposite_spins": false}, "structure": {"cell": {"a": 5.125, "b": 7.371, "c": 10.141, "alpha": 69.65, "beta": 88.53, "gamma": 69.73}, "sites": [["Mg", "1a", -0.0025, -0.0034, -0.0019], ["V", "1a", 0.3752, 0.2984, 0.9698], ["V", "1a", 0.378, 0.7869, 0.7199], ["V", "1a", 0.4852, 0.8059, 0.2448], ["V", "1a", 0.9652, 0.3022, 0.455], ["P", "1a", 0.1045, 0.5844, 0.1628], ["P", "1a", 0.7263, 0.0864, 0.7391], ["P", "1a", 0.8084, 0.0904, 0.2551], ["P", "1a", 0.9942, 0.5615, 0.6639], ["O", "1a", 0.0331, 0.9398, 0.8], ["O", "1a", 0.0683, 0.4264, 0.5758], ["O", "1a", 0.0644, 0.4346, 0.8206], ["O", "1a", 0.1033, 0.9324, 0.2837], ["O", "1a", 0.1388, 0.4541, 0.0715], ["O", "1a", 0.1511, 0.4435, 0.3191], ["O", "1a", 0.1486, 0.7189, 0.6234], ["O", "1a", 0.2084, 0.0813, 0.5246], ["O", "1a", 0.3093, 0.7024, 0.1235], ["O", "1a", 0.3171, 0.0789, 0.0359], ["O", "1a", 0.4572, 0.5903, 0.8633], ["O", "1a", 0.5356, 0.9603, 0.7608], ["O", "1a", 0.5913, 0.9938, 0.3107], ["O", "1a", 0.6215, 0.5932, 0.3777], ["O", "1a", 0.6558, 0.2055, 0.842], ["O", "1a", 0.6782, 0.6971, 0.6289], ["O", "1a", 0.7042, 0.2276, 0.5866], ["O", "1a", 0.736, 0.1995, 0.0906], ["O", "1a", 0.7898, 0.2565, 0.3188], ["O", "1a", 0.8159, 0.7644, 0.1255]], "relaxed_in": "r²SCAN+U (U = 1 eV on V)", "starting_structure": "a calculated one from the Materials Project"}, "ground_state": {"method": "r²SCAN+U", "program": "our DFT code", "energy_above_hull_meV_per_atom": 40, "magnetic_order": "ferromagnetic", "kind_of_order_is_decided_in_this_method": false}, "notes_on_the_results": {"notes": ["The remaining notes are on the crystal's structure and ground state.", "The magnetic order is undecided, since the lowest states are too close to rank with confidence.", "The electrons with a U may settle in several states, and this is the lowest that a search found in this cell."]}, "run_times": {"this_property": ["Our DFT code, r²SCAN+U single point with density of states (29 atoms, 90 k-points, 648-point k-mesh for the density of states, spin-polarised): 6.4 min on 16 vCPUs (AMD EPYC)."]}}